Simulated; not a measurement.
{"title": "The residual resistivity of amorphous Mo54Si36C10", "composition, at.%": {"Mo": 54.3, "Si": 35.7, "C": 10.0}, "series": ["The residual resistivity of amorphous Mo–Si–C with Mo:Si about 3:2", "The residual resistivity of amorphous Mo–Si–C with about 10 at.% C"], "method": "The Kubo–Greenwood formula, summed by our own script on the levels and velocities of plane-wave PAW DFT in VASP 6.6.1, in r²SCAN, PBEsol and LDA, all on structures that PBEsol relaxed at 520 eV on 2×2×2 k-points. Each method has one self-consistent run on each cell, on 8 other inequivalent k-points, at 400 eV, with a Gaussian smearing of 0.1 eV and the PBE PAW datasets C, Si and Mo. The runs have no spin, and no moments were tried. A periodic cell conducts perfectly by itself, so each one's conductivity, as a mean over directions, was summed with an added scattering rate η of 0.1 to 0.5 eV (a Lorentzian's half width), and fitted to 1/(ρ + aη) + cη. The result is the cells' mean ρ, and the extrapolation is our own. The atoms are at rest, so it leaves out phonons, as well as grain boundaries, surfaces, spin–orbit coupling and localisation beyond the cell.", "structures found by": "Three glasses of 140 atoms in a cube were quenched on the learned potential PET-MAD-XS, which has no spin, with every mass set to 40 u. Each random packing was held at 4200 K for 4 ps, cooled to 1260 K at a fixed volume, in 20 ps, and then further at zero pressure. The learned potential PET-MAD relaxed its atoms, and PBEsol then relaxed those and its volume. That is a far faster quench than any real one, and a deposited film may be less dense, differently ordered, partly crystalline or of several phases.", "our tests": "We haven't tested the size of the glass's cell, or the speed of its quench.", "lab check": "This method missed its lab check on glasses. r²SCAN (or PBEsol, for one with moments) was off by a factor of 1.5 on average, where our limit for passing is 1.35, against the measured resistivities of 14 amorphous alloys of transition metals with Si, Al or N. It was too low for 12 of them, and sevenfold too low for the richest in Si. It also put two of Ti with Si in the wrong order, among three pairs that differ only in composition. All were of two elements, only one had N, and none had Cu, Ru, Rh, Ir, B, C, O or two transition metals.", "results": {"r²SCAN": {"the residual resistivity, in µΩ·cm": 185, "the same from each cell alone, µΩ·cm": [195, 181, 178], "the same from η of 0.2 to 0.6 eV, µΩ·cm": 183, "states at the Fermi level, per eV and atom": 0.53}, "PBEsol": {"the residual resistivity, in µΩ·cm": 178, "the same from each cell alone, µΩ·cm": [186, 174, 172], "the same from η of 0.2 to 0.6 eV, µΩ·cm": 176, "states at the Fermi level, per eV and atom": 0.57}, "LDA": {"the residual resistivity, in µΩ·cm": 177, "the same from each cell alone, µΩ·cm": [185, 173, 171], "the same from η of 0.2 to 0.6 eV, µΩ·cm": 175, "states at the Fermi level, per eV and atom": 0.57}}, "the methods' range, as % of their mean": 4, "each element's rough share of the states at the Fermi level within the atoms' spheres, in r²SCAN, %": {"Mo": 94, "Si": 4, "C": 1}, "the relaxed cells, in PBEsol": {"density, g/cm³": 7.66, "shortest and typical distance from an atom of the first element to the nearest of the second, Å": {"C–C": [2.67, 3.12], "C–Si": [1.88, 2.75], "C–Mo": [1.99, 2.07], "Si–Si": [2.28, 2.47], "Si–Mo": [2.34, 2.46], "Mo–Mo": [2.47, 2.71]}}, "the first cell": {"vectors, Å": [[12.401, 0.0, 0.0], [0.0, 12.401, 0.0], [0.0, 0.0, 12.401]], "atoms, Å": [["C", 6.97, 1.09, 3.25], ["C", 7.51, 11.87, 0.26], ["C", 4.74, 5.53, 11.04], ["C", 3.31, 2.88, 2.76], ["C", 9.4, 11.58, 2.69], ["C", 8.26, 1.78, 5.91], ["C", 2.63, 5.55, 5.85], ["C", 3.84, 8.56, 8.74], ["C", 5.02, 11.59, 11.23], ["C", 0.24, 7.66, 10.88], ["C", 7.45, 4.36, 10.41], ["C", 1.54, 6.66, 8.27], ["C", 0.76, 3.7, 9.22], ["C", 9.85, 5.48, 6.95], ["Si", 11.66, 4.54, 2.53], ["Si", 4.43, 1.79, 5.91], ["Si", 8.56, 5.63, 3.31], ["Si", 5.18, 2.28, 8.19], ["Si", 8.17, 0.14, 9.1], ["Si", 7.96, 8.58, 3.48], ["Si", 1.4, 1.72, 0.63], ["Si", 9.92, 6.37, 9.8], ["Si", 6.81, 8.44, 11.71], ["Si", 12.03, 7.99, 4.63], ["Si", 10.44, 1.75, 12.35], ["Si", 3.61, 8.86, 5.47], ["Si", 11.02, 11.49, 5.34], ["Si", 9.69, 7.62, 5.0], ["Si", 6.42, 6.44, 7.95], ["Si", 9.5, 3.06, 1.9], ["Si", 6.36, 9.07, 1.75], ["Si", 10.46, 8.88, 1.14], ["Si", 8.9, 10.9, 6.28], ["Si", 4.37, 8.1, 2.43], ["Si", 12.13, 3.79, 5.89], ["Si", 0.43, 7.18, 1.69], ["Si", 3.6, 7.97, 12.02], ["Si", 11.1, 10.69, 10.76], ["Si", 1.95, 7.85, 3.67], ["Si", 4.18, 0.1, 1.7], ["Si", 0.56, 9.13, 7.86], ["Si", 9.88, 5.27, 0.93], ["Si", 12.15, 4.57, 12.26], ["Si", 4.96, 11.28, 7.47], ["Si", 0.81, 3.01, 3.87], ["Si", 3.5, 4.8, 12.35], ["Si", 1.94, 2.24, 6.32], ["Si", 7.02, 10.44, 8.41], ["Si", 5.9, 7.02, 5.73], ["Si", 6.74, 11.12, 5.2], ["Si", 6.39, 2.45, 1.71], ["Si", 11.11, 0.23, 9.27], ["Si", 4.45, 2.4, 10.64], ["Si", 1.85, 12.24, 5.75], ["Si", 5.72, 4.37, 4.72], ["Si", 11.81, 2.75, 10.49], ["Si", 1.18, 0.91, 9.57], ["Si", 8.08, 2.45, 12.18], ["Si", 3.76, 10.43, 3.09], ["Si", 12.37, 11.99, 3.31], ["Si", 9.48, 7.4, 7.54], ["Si", 9.47, 2.41, 8.87], ["Si", 2.36, 10.33, 11.68], ["Si", 10.42, 2.7, 4.05], ["Mo", 4.06, 10.32, 9.81], ["Mo", 10.74, 6.97, 2.73], ["Mo", 7.95, 2.91, 3.94], ["Mo", 6.3, 6.49, 3.2], ["Mo", 9.7, 3.99, 11.01], ["Mo", 3.13, 3.7, 4.68], ["Mo", 9.28, 9.03, 11.31], ["Mo", 4.54, 10.41, 0.44], ["Mo", 2.98, 5.51, 9.8], ["Mo", 1.49, 4.68, 7.34], ["Mo", 10.94, 11.47, 1.22], ["Mo", 11.06, 4.33, 8.44], ["Mo", 1.7, 3.43, 11.19], ["Mo", 9.72, 3.25, 6.41], ["Mo", 7.96, 5.58, 5.79], ["Mo", 11.8, 6.56, 7.23], ["Mo", 2.24, 0.98, 3.41], ["Mo", 5.54, 0.21, 9.49], ["Mo", 7.89, 8.75, 6.2], ["Mo", 10.01, 9.95, 3.72], ["Mo", 1.51, 6.43, 12.1], ["Mo", 8.36, 7.39, 1.25], ["Mo", 6.2, 11.58, 2.76], ["Mo", 5.68, 9.09, 4.32], ["Mo", 4.27, 4.38, 6.99], ["Mo", 7.9, 8.11, 9.26], ["Mo", 2.95, 0.33, 7.96], ["Mo", 5.62, 6.58, 0.51], ["Mo", 10.95, 6.92, 11.97], ["Mo", 2.03, 8.14, 9.77], ["Mo", 0.28, 5.82, 9.78], ["Mo", 5.1, 7.39, 10.07], ["Mo", 3.84, 6.44, 4.52], ["Mo", 9.22, 12.16, 11.4], ["Mo", 9.52, 10.48, 8.7], ["Mo", 10.96, 9.25, 6.49], ["Mo", 3.63, 6.83, 7.52], ["Mo", 12.29, 2.16, 7.81], ["Mo", 8.47, 0.73, 1.69], ["Mo", 6.83, 0.63, 6.99], ["Mo", 3.09, 0.35, 11.2], ["Mo", 5.46, 8.84, 7.47], ["Mo", 6.95, 10.71, 10.97], ["Mo", 2.22, 9.07, 1.5], ["Mo", 0.07, 11.59, 7.36], ["Mo", 8.31, 4.84, 8.49], ["Mo", 6.04, 0.81, 12.17], ["Mo", 1.71, 11.75, 1.4], ["Mo", 1.55, 7.53, 6.16], ["Mo", 1.61, 3.94, 1.73], ["Mo", 11.76, 1.7, 2.1], ["Mo", 5.54, 4.56, 9.32], ["Mo", 4.24, 11.73, 5.17], ["Mo", 8.42, 10.34, 1.19], ["Mo", 11.27, 8.43, 9.47], ["Mo", 7.57, 4.62, 1.3], ["Mo", 1.59, 10.14, 4.49], ["Mo", 3.82, 2.37, 0.8], ["Mo", 1.13, 10.85, 9.66], ["Mo", 0.16, 9.3, 12.07], ["Mo", 12.08, 1.26, 5.18], ["Mo", 2.75, 10.02, 7.43], ["Mo", 4.91, 1.74, 3.51], ["Mo", 8.58, 0.23, 4.45], ["Mo", 12.34, 0.37, 11.61], ["Mo", 5.92, 3.91, 11.95], ["Mo", 7.87, 6.18, 11.25], ["Mo", 2.78, 2.83, 8.81], ["Mo", 10.46, 5.27, 4.82], ["Mo", 12.33, 9.56, 2.58], ["Mo", 2.88, 6.29, 1.93], ["Mo", 4.78, 4.46, 2.35], ["Mo", 7.22, 2.39, 9.84], ["Mo", 0.93, 5.54, 4.37], ["Mo", 6.93, 3.31, 6.71], ["Mo", 9.81, 0.65, 7.08]]}, "run_times": ["melting and quenching, on the learned potential PET-MAD-XS, 3 runs (140 atoms): 1,319 to 1,394 s each on 4 vCPUs (AMD EPYC).", "relaxations with the learned potential PET-MAD, and not DFT, 3 runs (140 atoms): 39 to 60 s each on 4 vCPUs (AMD EPYC).", "PBEsol relaxation, in VASP, 7 runs (140 atoms): 233 to 2,176 s each on 32 vCPUs (AMD EPYC, Intel Xeon).", "r²SCAN single point with optical matrix elements, in VASP, 3 runs (140 atoms): 763 to 1,248 s each on 32 vCPUs (AMD EPYC).", "PBEsol single point with optical matrix elements, in VASP, 3 runs (140 atoms): 662 to 881 s each on 32 vCPUs (AMD EPYC).", "LDA single point with optical matrix elements, in VASP, 3 runs (140 atoms): 595 to 682 s each on 32 vCPUs (AMD EPYC)."]}